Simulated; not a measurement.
{"formula": "Pb2AuNpO8", "space_group": "C2/m", "property": "magnetic ground state among collinear orders", "method": {"name": "r²SCAN", "program": "dft", "known_error": "On compounds of Ce, Yb and the actinides in our tests, it told rightly whether a magnet has a net moment or is an antiferromagnet in 29 of 41, and gave moments to 30 of 43 that have no magnetic order."}, "notes": ["The moments are spins alone, and a site's is that within a sphere whose radius is about 0.4 of its atom's shortest bond.", "A label such as O4 counts that element's sites, in the structure's order.", "The values with spin–orbit coupling rest on a further run, with no atom moved and the spins started along c. All the others leave it out. A small change in an actinide's spin doesn't show that the coupling matters little.", "The polarisation is averaged over about 0.1 eV.", "A partly filled 5f shell has several states in r²SCAN, and a calculation can end in one that is up to 0.1 eV per atom above the lowest, with another gap and another ranking of the magnetic orders.", "The moments on neptunium are the spins alone, without the orbital moment, which opposes the spin and is usually as large or larger. The real moments on neptunium, and their order, may be quite different, or they may vanish.", "r²SCAN puts the filled 5f levels of neptunium too high and the empty ones too low, which can close a gap, and then makes its magnetic order and spin polarisation unreliable.", "Without a U, r²SCAN can turn an insulating oxide or halide with moments into a metal.", "r²SCAN can give a metal moments that are too large, or that the real one lacks, and can choose the wrong order."], "caution": "Some of these results are doubtful; see the notes after them.", "values": {"magnetic_order": "ferromagnetic", "kind_of_order_is_decided_in_this_method": false, "net_moment_μB_per_formula_unit": 1.1, "magnetisation_T": 0.073, "site_moments_μB": {"Np": 0.91, "O4": -0.04}, "spin_polarisation_at_fermi_level_percent": 8, "with_spin_orbit": {"sizes_of_spin_moments_μB": {"Np": 0.83}, "net_spin_moment_μB_per_formula_unit": 0.99}, "without_it_on_the_same_k_points": {"sizes_of_spin_moments_μB": {"Np": 0.91}, "net_spin_moment_μB_per_formula_unit": 1.06}, "list_of_orders": [{"order": "spins opposed in half of the Np–Np pairs at 5.06 Å and all at 6.94 Å", "energy_meV_per_magnetic_atom": -0.6}, {"order": "parallel spins", "energy_meV_per_magnetic_atom": 0}, {"order": "spins opposed in none of the Np–Np pairs at 5.06 Å and half at 6.94 Å", "energy_meV_per_magnetic_atom": 0.3}, {"order": "spins opposed in all of the Np–Np pairs at 5.06 Å and none at 6.94 Å", "energy_meV_per_magnetic_atom": 0.9}]}, "structure": {"cell": {"a": 7.356, "b": 6.939, "c": 6.941, "beta": 97.67}, "sites": [["Pb", "4i", 0.4682, 0, 0.2424], ["Au", "2a", 0, 0, 0], ["Np", "2c", 0, 0, 0.5], ["O", "4g", 0, 0.295, 0], ["O", "4h", 0, 0.3067, 0.5], ["O", "4i", 0.1659, 0, 0.2516], ["O", "4i", 0.2115, 0, 0.6808]], "relaxed_in": "r²SCAN", "starting_structure": "a calculated one from the Alexandria database"}, "ground_state": {"method": "r²SCAN", "program": "dft", "energy_above_hull_meV_per_atom": 85}, "notes_on_the_results": {"notes": ["By their coarse meshes of k-points, the list's energies can be several meV off.", "The magnetic order is undecided, since the lowest states are too close to rank with confidence. One of them has opposed spins and no net moment, and the values are for another.", "This is the lowest state found from seven collinear starts. The list's distances and energies, per Np, are from rougher runs with fewer k-points, on the structure relaxed from parallel spins. With the full k-points, and relaxed only where that promised a gain, the best other state lies 0.9 meV per Np higher. The list leaves out further states, from +1.5 up."]}}